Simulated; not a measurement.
{"formula": "Cu2MoSe4", "space_group": "P-42m", "property": "point defect", "of": {"defect": "Br on Se's site"}, "method": {"name": "r²SCAN+rVV10 supercell at one k-point, searched from several starting structures in PBEsol, corrected for its size, and set against HSE06's band edges", "program": "VASP 6.6.1, with our DFT code for the band edges and the permittivity, and pydefect 0.10.1 for the correction"}, "notes": ["Charges from +1 to −1 were calculated, in a supercell of 56 atoms whose images lie 11.0 Å apart. There, at one mean-value k-point, away from Γ, VASP relaxed eleven defect structures with PBEsol, and then, with r²SCAN+rVV10, the best at each charge that the defect held. A relaxation stops, often at its first step in the second functional, once it is predicted to gain under 4 meV more in the first or 8 meV in the second, and that gain is counted. One that runs out of steps may have up to 50 meV left. The size correction (after Kumagai and Oba) uses a static permittivity of 6.4 to 8.6 by axis.", "Br₂ is taken as no richer than at 1000 K and 1 bar, and all else is at 0 K.", "Only the nearest neighbours are listed, so longer bonds may be left out.", "The remaining notes are on the crystal's structure and ground state.", "r²SCAN+rVV10 puts Cu's and Ag's filled d levels too high, so such a compound's gap is typically 0.6 to 1.1 eV too narrow, and can close."], "caution": "Some of these results are doubtful; see the notes after them.", "values": {"host_band_gap_eV": 1.35, "stable_charges": [1, 0], "further_charges_may_be_stable": true, "transition_levels": [{"charges": "+1/0", "above_valence_band_eV": null, "below_conduction_band_eV": null}], "formation_energy_with_fermi_level_at_valence_band_top_eV": {"+1": 0.78, "0": null, "-1": 2.92}, "formation_energy_with_fermi_level_in_mid_gap_eV": 1.45, "growth_for_these_energies": {"favours_the_defect": "most", "chemical_potentials_from_elements_at_0_K_eV": {"Br": -1.08, "Se": -0.22}, "in_equilibrium_with": ["the phases into which the crystal would decompose, in its place", "Br₂ gas at 1000 K and 1 bar", "solid CuSe from our own calculations", "solid Cu₃Se₂ from the Materials Project"]}, "unpaired_electrons": {"+1": 0, "0": 1}}, "structure": {"cell": {"a": 5.497, "c": 5.48}, "sites": [["Cu", "2e", 0.5, 0, 0], ["Mo", "1a", 0, 0, 0], ["Se", "4n", 0.2441, 0.2441, 0.2566]], "relaxed_in": "r²SCAN+rVV10", "starting_structure": "a calculated one from the Alexandria database"}, "ground_state": {"method": "r²SCAN+rVV10", "program": "our DFT code", "energy_above_hull_meV_per_atom": 45, "magnetic_order": "none"}, "notes_on_the_results": {"notes": ["Aligned by the mean electrostatic potential, HSE06's valence-band top lies 0.35 eV below r²SCAN+rVV10's, and its conduction-band bottom 0.17 eV above r²SCAN+rVV10's, whose gap is 0.83 eV with the supercell's settings. Unless it is said below, a deep level stays put while those edges move, so its depth changes by that edge's shift.", "It isn't known whether the defect can turn negative.", "At a charge of +1, it has 1 Mo at 2.44 Å and 2 Cu at 2.52 Å, where Se had 1 Mo at 2.36 Å and 2 Cu at 2.40 Å. At a charge of 0 the defect has the localised electron. 47% of its orbital is on one Mo, with 8% on one Se and 7% on one Cu nearby. The Mo's 3 bonds to Se, of 2.34 Å, lengthen by between 0.01 and 0.04 Å, and its bond to Br, of 2.44 Å, lengthens by 0.04 Å.", "These energies put the crystal 45 meV per atom above its competing phases of other formulas, so it is taken as level with them, which narrows the chemical potentials' range or fixes them.", "The following capture's numbers are only for information, and aren't settled, since the energy of one of its two charges isn't. At a charge of 0 the defect can capture a hole from the valence-band top, which frees 0.69 eV. The atoms then move, by 1.5 amu^½ Å in mass-weighted distance, and give 0.05 eV to phonons, so the emission peaks at 0.64 eV. They relax too little within the cell for the phonons' energy to be told from noise, but by a classical estimate the band is 0.12 eV wide at half its height at 300 K. As it came, that energy is 27 meV, for a Huang–Rhys factor of 2.0, which is only for information. The two states' parabolas cross 1.9 eV up, which is the classical barrier to capture without light. Any error in HSE06's gap passes into these energies.", "At a charge of 0 the electron is loosely trapped. In our tests such ones came out up to 1.1 eV deeper than in HSE06, so that charge's energy and levels aren't settled.", "These numbers aren't settled, and are only for information. With the Fermi level at the valence-band top, the formation energy came out at 1.47 eV at a charge of 0. A localised carrier's energy is from an orbital of the distorted cell without it, and moves with its band edge from r²SCAN to HSE06. Counted from the valence-band top, the runs put the level (+1/0) at 0.69 eV.", "The remaining notes are on the crystal's structure and ground state.", "Another structure of this formula, one built by analogy with a form of Cu₂WSe₄, in space group I-42m, lies 8 meV per atom below the crystal."], "on_the_method": {"known_error": "Twenty donors' levels were 0.15 eV from measured ones on average, but the seven deeper than 0.1 eV were 0.4 off and the worst 1.4; formation energies were 0.5 eV off for Schottky and Frenkel pairs, nearly all in halides, and a like calculation of neutral oxygen vacancies was 0.8 eV off."}}, "run_times": {"this_property": ["Our DFT code, r²SCAN single point, 2 runs (7 atoms): 7 s (54 k-points) and 14 s (250 k-points) on 4 vCPUs (AMD EPYC).", "Our DFT code, r²SCAN single point with band energies, 4 runs (7 atoms): from 11 s (108 k-points, bands at 4 k-points) to 22 s (128 k-points, bands at 99 k-points) on 4 vCPUs, summing to 61 s.", "Our DFT code, HSE06 single point with band energies (7 atoms, 5×5×5 k-mesh, bands at 6 k-points): 60 s on 16 vCPUs (AMD EPYC).", "Our DFT code, r²SCAN DFPT Γ-point phonons, permittivity and Born charges with their ground state (7 atoms, 128 k-points, further k-points of its own for the field's response): 34 s on 16 vCPUs (AMD EPYC).", "pydefect, finite-size charge corrections, 16 runs: 2 to 4 s each on 4 vCPUs, summing to 41 s.", "Its runs, timed or not, include those on the perfect crystal, and any on an element, but not those behind its hull of competing phases."]}}